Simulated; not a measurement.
{"formula": "NaSnSb", "space_group": "P6_3mc", "property": "band gap", "method": {"name": "HSE06, without phonons or spin–orbit coupling, but for the values that name the coupling", "program": "dft", "known_error": "In our tests on 27 semiconductors to which it gave under 1 eV, HSE06 missed the measured gap by 0.2 eV on average."}, "notes": ["HSE06's band edges were sought on its k-mesh, at points where the ground state's bands lie at or near their edges, and where its own levels pointed to a narrower gap. So a place that symmetry doesn't fix is usually taken from those bands, and is only rough.", "The change that spin–orbit coupling makes to the gap is from HSE06 made self-consistent with it.", "In our tests on 16 gaps under 4 eV, HSE06 with the coupling was 0.2 eV narrower than measured on average, and it can be 1 eV narrower in an ionic crystal.", "Coordinates of k are in the reciprocal axes of the conventional cell."], "caution": "Some of these results are doubtful; see the notes after them.", "values": {"band_gap_eV": 0.13, "gap_type": "indirect", "valence_top_at": "near k = (0.03, 0.01, 0)", "conduction_bottom_at": "near k = (0.37, 0, 0)", "least_direct_gap_eV": 0.68, "least_direct_gap_at": "Γ", "band_gap_with_spin_orbit_eV": 0.0}, "structure": {"cell": {"a": 4.296, "c": 11.704}, "sites": [["Na", "2b", "1/3", "2/3", 0], ["Sn", "2a", 0, 0, 0.1919], ["Sb", "2b", "1/3", "2/3", 0.3178]], "relaxed_in": "r²SCAN+rVV10", "starting_structure": "a calculated one from the Materials Project"}, "ground_state": {"method": "r²SCAN+rVV10", "program": "dft", "energy_above_hull_meV_per_atom": 0, "band_gap_eV": 0.0, "band_gap_with_spin_orbit_eV": 0.0, "magnetic_order": "none"}, "notes_on_the_results": {"notes": ["With the coupling, any gap is under 0.05 eV.", "The remaining notes are on the crystal's structure and ground state.", "The ground state's bands, in r²SCAN+rVV10, touch or overlap only slightly, and that functional can close a real gap."]}, "run_times": {"this_property": ["HSE06 single point with band energies, 2 runs (6 atoms, 147 k-points): 25 s (bands at 3 k-points) and 65 s (bands at 4 k-points) on 16 vCPUs.", "HSE06+SOC single point with band energies (6 atoms, 147 k-points, bands at 2 k-points): 3.7 min on 16 vCPUs (Intel Xeon).", "Together these used 84 vCPU-minutes."]}}